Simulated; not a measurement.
{"formula": "CaPd5Si", "space_group": "P4/mmm", "property": "relaxed structure and formation energy", "method": {"name": "r²SCAN", "program": "dft", "known_error": "On alloys and other crystals with few anions or none in our tests, it missed measured formation enthalpies by 0.05 eV per atom and volumes by 1.5% on average. Its competing phases and elements may have used any of our builds. Put on one zero, their energies agreed within 0.13 meV per atom in nine of ten, but about one magnetic run in fifty ended in another state."}, "notes": ["A learned potential took the relaxation's first steps, and DFT finished it. No distortion of lower symmetry was looked for, except any that an order of spins or orbitals brings, so the crystal may be unstable against one.", "The hull is built from a list of measured and predicted phases of these elements, in the same method. Most of those were relaxed by a learned potential and then loosely by DFT, which in a few left the potential's cell as it was.", "In our tests the cohesive energies of 22 transition metals missed by 0.4 eV per atom on average, and a compound carries its elements' errors in proportion.", "The states at the Fermi level are averaged over about 0.1 eV.", "A label such as Pd1 counts that element's sites, in the structure's order.", "The formation energy is relative to fcc Ca, fcc Pd (ferromagnetic in r²SCAN, unlike the real metal; the moments lower that metal by about 10 meV per Pd atom) and diamond Si.", "Our list of phases has no other structure of this formula, so none was compared."], "structure": {"cell": {"a": 4.001, "c": 7.124}, "sites": [["Ca", "1a", 0, 0, 0], ["Pd", "1c", 0.5, 0.5, 0], ["Pd", "4i", 0, 0.5, 0.304], ["Si", "1d", 0.5, 0.5, 0.5]], "relaxed_in": "r²SCAN", "before_relaxation": {"source": "a calculated one from the Alexandria database", "space_group": "P4/mmm", "cell": {"a": 4.033, "c": 7.202}, "sites": [["Ca", "1a", 0, 0, 0], ["Pd", "1c", 0.5, 0.5, 0], ["Pd", "4i", 0, 0.5, 0.3038], ["Si", "1d", 0.5, 0.5, 0.5]]}}, "values": {"formation_energy_eV_per_atom": -0.636, "energy_above_hull_meV_per_atom": 47, "cohesive_energy_eV_per_atom": 4.53, "band_gap_eV": 0.0, "states_at_fermi_level_per_eV_per_atom": 0.23, "unenhanced_sommerfeld_coefficient_mJ_per_K2_per_mol_of_atoms": 0.53, "density_g_per_cm3": 8.74, "volume_Å3_per_atom": 16.29, "magnetic_order": "none", "dimensions_of_bonding": 3, "is_polar": false, "nearest_neighbours_Å": {"Pd–Si": 2.44, "Ca–Pd": 2.83}, "neighbours": {"Ca": "12 Pd (4 at 2.83 and 8 at 2.95 Å) [cuboctahedron]", "Pd1": "4 Ca at 2.83 Å and 8 Pd at 2.95 Å [cuboctahedron]", "Pd2": "2 Si at 2.44 Å (110° apart), 7 Pd (1 at 2.79, 4 at 2.83 and 2 at 2.95 Å) and 2 Ca at 2.95 Å", "Si": "8 Pd at 2.44 Å [cube]"}, "lowest_mixture_of_other_formulas": [{"formula": "Ca2Pd6Si", "space_group": "R-3m", "share_of_atoms": 0.434, "formation_energy_eV_per_atom": -0.775, "structure_is_from": "Alexandria"}, {"formula": "Ca2Pd21Si6", "space_group": "Fm-3m", "share_of_atoms": 0.414, "formation_energy_eV_per_atom": -0.672, "structure_is_from": "Alexandria"}, {"formula": "Ca2Pd14Si", "space_group": "P4/nmm", "share_of_atoms": 0.152, "formation_energy_eV_per_atom": -0.448, "structure_is_by_analogy": true}], "energy_above_that_mixture_meV_per_atom": 47}, "notes_on_the_results": {"notes": ["The relaxed crystal is itself among the listed phases, one from Alexandria.", "No lower state came from starting with parallel spins.", "Its electrons could fill whole bands, but these overlap the next by at least 1.52 eV."]}, "run_times": {"relaxation_and_ground_state": ["The learned potential PET-MAD, first guess at the structure, which DFT may not use (7 atoms): 15 s on 4 vCPUs (Intel Xeon).", "r²SCAN single point, 5 runs (7 atoms): from 6 s (294 k-points, light settings) to 11 s (720 k-points) on 4 vCPUs (AMD EPYC), summing to 43 s.", "r²SCAN relaxation (7 atoms, 384 k-points, 5 steps): 16 s on 4 vCPUs (AMD EPYC).", "r²SCAN single point with band energies (7 atoms, 384 k-points, bands at 175 k-points): 11 s on 4 vCPUs (AMD EPYC).", "Together these used 5.7 vCPU-minutes."]}}